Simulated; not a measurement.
{"formula": "BaTiO3", "space_group": "P4mm", "property": "the elastic constants, and the bulk, shear and Young's moduli", "method": {"name": "small strains, starting from the crystal as relaxed in LDA", "program": "our DFT code", "run_in": "LDA", "as_run": ["Our DFT code strained the relaxed crystal, in LDA."], "in_general": "The cell is strained slightly along each independent direction, its atoms are relaxed, and the elastic constants are read from the stresses, in the ground state's own method and magnetic order. The moduli are Hill's means for a dense polycrystal at 0 K. They say how a perfect crystal gives at first, and nothing of when it yields or breaks. Our DFT code, VASP or ABINIT gives the forces and stresses, and our own scripts fit the constants to them. Outside our DFT code they also relax the atoms, and they correct VASP's stress for its cutoff."}, "notes": ["Our DFT code strained the relaxed crystal, in LDA."], "caution": "Some of these results are doubtful; see the notes after them.", "structure": {"cell": {"a": 3.926, "c": 3.975}, "sites": [["Ba", "1a", 0, 0, 0], ["Ti", "1b", 0.5, 0.5, 0.4876], ["O", "1b", 0.5, 0.5, 0.0212], ["O", "2c", 0.5, 0, 0.5144]], "relaxed_in": "LDA", "starting_structure": "a measured one from the Crystallography Open Database"}, "values": {"bulk_modulus_in_GPa": null, "shear_modulus_in_GPa": null, "Young's_modulus_in_GPa": null}, "notes_on_the_results": {"notes": ["Stiffness: no reliable result. Two cells with opposite strains lie on average 0.22 meV per atom lower than they would if their stress were linear in the strain, so the stresses give no reliable elastic constants. That happens where the atoms are about to shift off their places, and any strain of that kind tips them.", "A linear fit to the stresses all the same gives, in GPa, C₁₁ = 336, C₁₂ = 117, C₁₃ = 105, C₃₃ = 185, C₄₄ = 112, C₆₆ = 131 (atoms relaxed under strains of about 1%, x along a and y in the plane of a and b). Hill's mean of those gives a bulk modulus of 160 GPa and a shear modulus of 102 GPa. These numbers may be far off, and don't count as results."]}, "run_times": {"this_calculation": ["Our DFT code, LDA relaxation in a fixed cell for the elastic constants, 5 runs (5 atoms, 288 k-points): from 2 s (1 step) to 34 s (9 steps) on 4 vCPUs, summing to 84 s."]}}